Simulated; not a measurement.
{"formula": "RuSbTe", "space_group": "P2_1/c", "property": "spin–orbit splittings at the band edges", "method": {"name": "r²SCAN with spin–orbit coupling", "program": "dft", "known_error": "In our tests on 11 semiconductors with no atom heavier than tellurium, r²SCAN's split-off energies were typically 5% under the measured ones (in Carrier and Wei, arXiv:cond-mat/0403409), while its gaps are usually too narrow, and its spin splittings have had only one test against measurement (Sakano et al., arXiv:1205.3005)."}, "notes": ["The bands, and so the gap, were made self-consistent with spin–orbit coupling, with no atom moved.", "The crystal has an inversion, which with time reversal keeps every level twofold, so no band's spins are split.", "Coordinates of k are in the reciprocal axes of the conventional cell."], "caution": "The crystal's structure or ground state is in some doubt; see the notes after the results.", "values": {"r²SCAN_gap_without_the_coupling_eV": 0.69, "r²SCAN_gap_with_the_coupling_eV": 0.69, "valence_top_at": "near k = (0.55, 0, −0.23)", "conduction_bottom_at": "Γ", "valence_spin_splitting_meV": 0, "valence_spin_splitting_coefficient_α_eV_Å": 0, "conduction_spin_splitting_meV": 0, "conduction_spin_splitting_coefficient_α_eV_Å": 0}, "measured": ["Measured: band gap 0.5 eV (thermal gap, from data above 500 K, resistivity vs temperature).", "Measured: band gap 0.5 eV."], "structure": {"cell": {"a": 6.648, "b": 6.565, "c": 6.712, "beta": 113.97}, "sites": [["Ru", "4e", 0.2233, 0.0003, 0.2062], ["Sb", "4e", 0.3591, 0.1396, 0.618], ["Te", "4e", 0.1538, 0.635, 0.3201]], "relaxed_in": "r²SCAN", "starting_structure": "a calculated one from the Materials Project"}, "ground_state": {"method": "r²SCAN", "program": "dft", "energy_above_hull_meV_per_atom": 18, "magnetic_order": "none"}, "notes_on_the_results": {"notes": ["Without the coupling, neither edge is a threefold level that lies clear of the other bands, so no split-off energy is given.", "The remaining notes are on the crystal's structure and ground state.", "The crystal lies 18 meV per atom above another structure of this formula, one from our own calculations in space group P2_1/c too but with its atoms arranged differently.", "Without spin–orbit coupling, a narrow gap in r²SCAN of a compound of Sb, Te, Hg or Tl can be too wide as well as too narrow."]}, "run_times": {"this_property": ["r²SCAN+SOC single point with band energies (12 atoms, 60 k-points, with a search for the band edges over many further k-points): 26 s on 16 vCPUs (AMD EPYC)."]}}